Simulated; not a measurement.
{"series": "Planar faults in hexagonal-diamond Si", "what_changes": "the fault or slip", "about": "These values are gathered from the members' own records, and the series may have further members that aren't given here. A pair of members is compared in the methods that have both. The methods disagree on it if two put it in opposite orders, each by more than any stated margin, and it's otherwise too close to tell if one is within that margin. Signs are counted likewise. A percentage is null where the mean size is within the margin. Agreement between methods doesn't show that they're right.", "quantities": [{"quantity": "the fault's energy, in mJ/m²", "methods_and_checks": [{"for": ["I1 stacking fault on (0 0 0 1)", "I2 stacking fault on (0 0 0 1)", "I3 (T2) stacking fault on (0 0 0 1)", "extrinsic stacking fault on (0 0 0 1)", "inclusion of four cubically stacked layers on (0 0 0 1)"], "about": "r²SCAN relaxed a member in the DFT code, with plane waves and PAW, and any other functional is a single point on that structure, scaled to its own volume but for HSE06 and TASK. Against measured intrinsic, I2 and single Shockley faults in 20 semiconductors, the median error was 10% (6 mJ/m²) in r²SCAN, 11% in HSE06, 18% in PBEsol and 29% in LDA. r²SCAN missed by a factor of 1.7 to 4.6 in ZnO, where it was low, and in GaN, InN, BeO, ZnS and ZnSe, where it was high. Other stackings' energies weren't checked."}, {"for": ["prismatic stacking fault on (1 1 -2 0), with a shift of 1/2[1 -1 0 1]"], "about": "r²SCAN relaxed a member in the DFT code, with plane waves and PAW, and any other functional is a single point on that structure, scaled to its own volume but for HSE06 and TASK. Boundaries of this sort haven't been checked against measurements."}], "members": [{"member": "I1 stacking fault on (0 0 0 1)", "r2SCAN": -41.6, "HSE06": -39.2, "PBEsol": -34.9, "LDA": -36.7}, {"member": "I2 stacking fault on (0 0 0 1)", "r2SCAN": -75.2, "HSE06": -70.9, "PBEsol": -60.6, "LDA": -63.6}, {"member": "I3 (T2) stacking fault on (0 0 0 1)", "r2SCAN": -84.1, "HSE06": -79.0, "PBEsol": -70.9, "LDA": -74.5}, {"member": "extrinsic stacking fault on (0 0 0 1)", "r2SCAN": -107.0, "HSE06": -101.0, "PBEsol": -83.9, "LDA": -88.1}, {"member": "inclusion of four cubically stacked layers on (0 0 0 1)", "r2SCAN": -138.0, "HSE06": -131.0, "PBEsol": -107.0, "LDA": -112.0}, {"member": "prismatic stacking fault on (1 1 -2 0), with a shift of 1/2[1 -1 0 1]", "r2SCAN": 585.0, "HSE06": 560.0, "PBEsol": 533.0, "LDA": 560.0}], "agreement": {"margin": 2.0, "all methods": {"on_each_member's_sign": {"agree": 6, "disagree": 0}, "on_each_pair's_order": {"agree": 15, "disagree": 0}}, "HSE06 against r2SCAN": {"on_each_member's_sign": {"agree": 6, "disagree": 0}, "on_each_pair's_order": {"agree": 15, "disagree": 0}, "mean_difference": -0.0333, "mean_absolute_difference_as_percent_of_the_mean_size": 4.8, "mean_absolute_difference_in_changes_between_members_as_percent_of_their_mean_size": 4.5}, "PBEsol against r2SCAN": {"on_each_member's_sign": {"agree": 6, "disagree": 0}, "on_each_pair's_order": {"agree": 15, "disagree": 0}, "mean_difference": 6.1, "mean_absolute_difference_as_percent_of_the_mean_size": 13.6, "mean_absolute_difference_in_changes_between_members_as_percent_of_their_mean_size": 12.2}, "LDA against r2SCAN": {"on_each_member's_sign": {"agree": 6, "disagree": 0}, "on_each_pair's_order": {"agree": 15, "disagree": 0}, "mean_difference": 7.67, "mean_absolute_difference_as_percent_of_the_mean_size": 9.3, "mean_absolute_difference_in_changes_between_members_as_percent_of_their_mean_size": 7.8}}}, {"quantity": "the narrowing of the gap in the repeated cell, in eV", "methods_and_checks": ["Repeating the fault confines an edge that it doesn't bind, which lessens a narrowing or makes it negative. A lone fault has no such part. r²SCAN relaxed a member in the DFT code, with plane waves and PAW, and any other functional is a single point on that structure, scaled to its own volume but for HSE06 and TASK. Against 12 measured falls of an exciton's energy at stacking faults, HSE06's narrowing had a median error of 23% (0.03 eV). It was within 15% for six of seven faults in 4H-SiC and 78% too large for the (4,1) fault, and 31 to 52% too small in GaN, ZnO and GaAs. Other boundaries' levels weren't checked. Cells half as long again moved five narrowings by 0.02 eV (14%) on average, and more than doubled 3C-SiC's, which is polar."], "members": [{"member": "I1 stacking fault on (0 0 0 1)", "HSE06": -0.014, "r2SCAN": -0.014, "TASK": -0.014}, {"member": "I2 stacking fault on (0 0 0 1)", "HSE06": -0.019, "r2SCAN": -0.019, "TASK": -0.021}, {"member": "I3 (T2) stacking fault on (0 0 0 1)", "HSE06": -0.022, "r2SCAN": -0.022, "TASK": -0.024}, {"member": "extrinsic stacking fault on (0 0 0 1)", "HSE06": -0.023, "r2SCAN": -0.023, "TASK": -0.025}, {"member": "inclusion of four cubically stacked layers on (0 0 0 1)", "HSE06": -0.025, "r2SCAN": -0.025, "TASK": -0.028}, {"member": "prismatic stacking fault on (1 1 -2 0), with a shift of 1/2[1 -1 0 1]", "HSE06": 0.05, "r2SCAN": 0.058, "TASK": 0.083}], "agreement": {"margin": 0.01, "all methods": {"on_each_member's_sign": {"agree": 6, "disagree": 0}, "on_each_pair's_order": {"agree": 6, "disagree": 0, "too_close_to_tell": 9}}, "r2SCAN against HSE06": {"on_each_member's_sign": {"agree": 6, "disagree": 0}, "on_each_pair's_order": {"agree": 6, "disagree": 0, "too_close_to_tell": 9}, "mean_difference": 0.00133, "mean_absolute_difference_as_percent_of_the_mean_size": 5.2, "mean_absolute_difference_in_changes_between_members_as_percent_of_their_mean_size": 9.9}, "TASK against HSE06": {"on_each_member's_sign": {"agree": 6, "disagree": 0}, "on_each_pair's_order": {"agree": 6, "disagree": 0, "too_close_to_tell": 9}, "mean_difference": 0.004, "mean_absolute_difference_as_percent_of_the_mean_size": 27.5, "mean_absolute_difference_in_changes_between_members_as_percent_of_their_mean_size": 45.9}}}]}